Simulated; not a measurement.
{"film": "amorphous In–Zn oxide (In:Zn = 1:2)", "defect": "an oxygen vacancy", "method": "Plane-wave PAW DFT in VASP 6.6.1, with the potentials In_d, Ga_d_GW, Zn, O and H, at 450 eV, in a periodic amorphous cell of about 72 metal atoms, made self-consistent at the one k-point (¼, ¼, ¼). Each run begins with a rough one in PBEsol, which in a charged cell gives a BRMIX warning, as it starts from neutral atoms. Every run is a single point at a structure that r²SCAN relaxed in our DFT code, in a cell that a learned potential had quenched. A defect's structure is a minimum from a search about one site. It needn't be the lowest there, nor its charge the stable one. The cell has one defect for about 100 O, and a uniform background cancels any charge. Its O are matched to the perfect film's by the least movement, which also names any vacant site, and a distance from the defect is from the nearest of that site and its H. r²SCAN and LAK are meta-GGAs, and HSE06 is a screened hybrid. A shift is a core electron's binding energy, as XPS sees it, less its element's mean in the perfect cell. An initial-state shift has no hole, and is that of the depth of r²SCAN's 1s level, for the metals too. A shift with the hole comes from the cost in total energy of taking an electron from one atom's O 1s, In 3d, Ga 2p or Zn 2p shell and out of the cell, while the valence electrons relax, without spin, and the atoms and the other core electrons are held. That cost less the 1s level's depth is set against its mean over eight O, or two atoms of that metal, drawn at random from the perfect cell, and the difference is added to the initial-state shift. A defect's cell is aligned with the perfect one on the levels of the half of the atoms that lie furthest from the defect. The atoms described are any hydroxyl's O, the nearest metal to any H on metal and, where electrons are trapped, the nearby metal or pair of metals whose spheres gain most s electrons in r²SCAN. Beside an H, those must also match the metals that hold the electrons in our DFT code. If that leaves no O or no metal, the most changed one is added, which is that within 4 Å whose 1s level the defect moves most, up or down. In, Ga and Zn count as bonded to O within 2.65, 2.35 and 2.5 Å, and to H within 2.45, 2.2 and 2.25, and H to O within 1.3.", "film's_making": "The film is modelled by 7 cubic, periodic and stoichiometric cells of 156 atoms, with no surface and no hydrogen of their own. A learned potential cooled each from a melt, at 10 K/ps from 1,900 to 700 K, at no pressure. 1 more of this film's cells was dropped for beginning to crystallise. r²SCAN relaxed the cells to zero pressure, though a cube keeps a shear stress of about 1 GPa, and aged them: it put a vacancy (neutral, and +2) or a proton at each O, or a hydride beside each metal atom, relaxed, undid that and relaxed again, and kept any form that was over 0.04 eV lower with no O–O or metal–metal bond. A wider search can still find lower ones. A sputtered or ALD film isn't made so, and its structure may differ.", "known_errors": "An initial-state shift can have the wrong sign beside a defect: in our first 450 or so defects, r²SCAN's hole added 0.4 to 1.0 eV at a hydroxyl, and took 0.3 to 1.0 eV from a metal with trapped electrons, 0.2 ± 0.1 from a hydride's metal and 0.1 ± 0.2 from an O beside a vacancy. Beside a charged defect that was alone, with no free carriers, the shifts would be roughly 0.2 eV higher for each positive charge and lower for each negative one, which can be 100% of them, and that isn't added. The few drawn atoms leave the zero of the shifts with a hole unsure by about 0.04 eV, or 8% of a shift of 0.5 eV. In five defects' cells, a cutoff of 600 eV or four k-points moved r²SCAN's shifts by at most 0.01 eV, or 2% of their mean size. Between gases, such shifts were within about 5% of those of PySCF with all electrons, though each metal had only two or three gases. No larger cell was tried, and no second code has repeated a film.", "lab_check": "Against hydroxyls' measured O 1s shifts in eight crystalline hydroxides and oxyhydroxides, r²SCAN's were 14% (0.16 eV) off on average, mostly too small, which passes our bar of 25%. LAK's and HSE06's were 12% off. In amorphous InGaZnO₄, ZnGa₂O₄ and ZnAl₂O₄, seven separations of O 1s from a metal's line, less the same in that metal's own oxide, were 92% (0.23 eV) off in r²SCAN, which misses that bar, though the sources themselves scatter by 0.1 to 0.3 eV. The shifts of metal–metal bonds in GaSe and InSe had the right sign and were 33% too small, but are too few for a test. No shift at a vacancy or a hydride was checked.", "series": "XPS shifts: oxygen vacancies in amorphous In–Zn oxide (In:Zn = 1:2)", "cell": {"name": "cell 2, site 115", "atoms_with_no_defect": "In24 Zn48 O84", "side_Å": 12.53, "film's_density_g/cm³": 6.17}, "charge": "0", "metals_about_the_vacant_site_in_the_perfect_film": "In3Zn", "atoms_within_4_Å_of_the_defect_or_described_below,_by_their_numbers_in_this_cell,_xyz_in_Å": "the vacant site: 0.00 0.00 0.00; In 5: -1.18 -0.35 0.07; Zn 32: 0.65 -0.16 -1.99; In 6: 1.04 -1.21 1.69; O 75: -0.81 -2.05 1.32; O 146: -2.11 -1.35 -1.51; O 129: -2.70 0.65 1.08; O 131: 2.69 0.01 1.40; O 147: -0.57 2.47 -1.73; In 13: 2.83 1.27 -0.26; In 17: -0.58 3.13 0.21; O 140: 0.33 0.52 3.13; O 123: 1.50 2.76 0.73; O 81: 2.06 1.21 -2.21; O 120: 1.09 -2.10 -2.29; O 124: -0.56 0.11 -3.48; Zn 62: -2.33 0.30 -2.86; O 117: 2.32 -2.79 0.80; O 83: -1.04 2.86 2.26; In 7: -1.00 -2.92 -2.38; Zn 64: 1.69 -3.45 -0.92; In 8: 1.01 2.65 2.81", "about_this_form": ["This form is a minimum in r²SCAN, but not in HSE06. Relaxing it in HSE06 in our DFT code led to another structure, with a move of 0.6 Å and a formation energy about 0.1 eV lower. All values here, HSE06's included, are at r²SCAN's structure.", "In r²SCAN this form's highest filled level lies 0.3 to 0.7 eV under the conduction edge. "], "atoms": [{"line": "O 1s of atom 146", "is": "the most changed O within 4 Å", "neighbours_(and_how_many_O_each_metal_has)": "Zn at 2.03 Å (5 O), In at 2.09 Å (3 O), In at 2.11 Å (5 O), Zn at 2.14 Å (4 O)", "from_the_defect_Å": 2.93, "in_the_perfect_film": "In at 2.04 Å (5 O), Zn at 2.06 Å (5 O), Zn at 2.12 Å (4 O), In at 2.13 Å (5 O)", "moved_from_there_Å": 0.1, "initial-state_shift_in_r²SCAN_eV": -0.23, "of_which_the_change_from_the_perfect_film_eV": -0.3, "shift_with_the_hole_eV": {"r²SCAN": -0.36, "LAK": -0.39, "HSE06": -0.41}}, {"line": "In 3d of atom 5", "is": "a metal with a share of the trapped electrons", "neighbours": "O at 2.08, 2.09 and 2.14 Å; nearest metal Zn at 2.77 Å", "from_the_defect_Å": 1.24, "in_the_perfect_film": "O at 2.03, 2.04, 2.08, 2.22 and 2.35 Å; nearest metal Zn at 2.86 Å", "moved_from_there_Å": 1.17, "s_electrons_gained_in_r²SCAN": 0.14, "initial-state_shift_in_r²SCAN_eV": 0.07, "of_which_the_change_from_the_perfect_film_eV": 0.28, "shift_with_the_hole_eV": {"r²SCAN": -0.52, "LAK": -0.57, "HSE06": -0.58}}, {"line": "Zn 2p of atom 32", "is": "a metal with a share of the trapped electrons", "neighbours": "O at 1.93, 1.98 and 2.01 Å; nearest metal In at 2.77 Å", "from_the_defect_Å": 2.1, "in_the_perfect_film": "O at 1.94, 1.99, 2.02 and 2.03 Å; nearest metal Zn at 3.05 Å", "moved_from_there_Å": 0.09, "s_electrons_gained_in_r²SCAN": 0.04, "initial-state_shift_in_r²SCAN_eV": 0.46, "of_which_the_change_from_the_perfect_film_eV": 0.76, "shift_with_the_hole_eV": {"r²SCAN": -0.11, "LAK": -0.19, "HSE06": -0.18}}], "other_atoms_within_4_Å": {"columns": "the atom (and its neighbours), its distance from the defect in Å, its initial-state shift in r²SCAN, and the change in that from the perfect film, in eV", "rows": ["In 6 (5 O, was 6 O) 2.33 0.00 0.30", "O 75 (In2Zn) 2.57 -0.29 0.17", "O 129 (In2Zn, was In3Zn) 2.98 -0.23 -0.25", "O 131 (In2Zn2) 3.03 0.28 0.17", "O 147 (In2Zn) 3.07 -0.42 0.17", "In 13 (5 O) 3.11 0.10 0.10", "In 17 (5 O, was 6 O) 3.19 0.01 -0.01", "O 140 (In4) 3.19 -0.32 0.13", "O 123 (In3Zn) 3.22 0.52 0.24", "O 81 (In3Zn) 3.25 0.34 0.17", "O 120 (InZn3) 3.29 0.11 0.19", "O 124 (Zn3) 3.53 -0.54 0.05", "Zn 62 (4 O) 3.70 -0.28 -0.10", "O 117 (InZn3) 3.72 0.22 0.07", "O 83 (In3Zn) 3.79 -0.18 0.02", "In 7 (5 O) 3.90 0.12 -0.01", "Zn 64 (4 O) 3.95 0.01 0.14", "In 8 (6 O) 3.99 0.17 0.13"]}, "initial-state_shifts_in_r²SCAN_of_the_cell's_83_O": {"mean_change_from_the_perfect_film_of_the_12_within_4_Å_eV": 0.07, "greatest_eV": {"here": 0.84, "at_the_same_sites_in_the_perfect_film": 0.76}, "number_over_+0.8_eV": {"here": 1, "at_the_same_sites_in_the_perfect_film": 0}}, "mean_seconds_for_one_hole_on_16_vCPUs,_with_the_last_two_starting_from_r²SCAN's_orbitals": {"the start in PBEsol": 194, "r²SCAN": 271, "LAK": 338, "HSE06": 1696}, "run_times": ["r²SCAN ground state, with core levels and field gradients, in VASP, 2 runs (155 to 156 atoms): 508 to 596 s each on 16 vCPUs (AMD EPYC).", "single points with a core hole in r²SCAN, then LAK, then HSE06, in VASP, 3 runs (155 atoms): 1,778 to 3,119 s each on 16 vCPUs (AMD EPYC, Intel Xeon).", "LAK ground state, with core levels and field gradients, in VASP (155 atoms): 656 s on 16 vCPUs (AMD EPYC).", "HSE06 ground state, with core levels and field gradients, in VASP (155 atoms): 1,928 s on 16 vCPUs (Intel Xeon)."]}